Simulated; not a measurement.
{"material": "amorphous Mg₀.₉Hf₀.₁O₀.₉₄N₀.₁ on GaN", "family": "amorphous insulators on GaN and silicon carbide", "design": {"channel": "GaN", "host": "Mg", "guest": "Hf", "share": 0.1, "nitrogen": 0.1}, "what": "one cell of amorphous Mg₀.₉Hf₀.₁O₀.₉₄N₀.₁", "formula": "Hf6Mg56N6O59", "method": "Quenched from the melt with the learned potential PET-MAD, which also gave the vibrations, and relaxed with its cell in r²SCAN (our DFT code). The gap with vibrations is from one snapshot, so its difference from the gap at rest is noisy. A gap is at Γ. It passes over one filled level for every 20 anions, and up to as many empty ones that are spread over fewer than ten atoms. The optical permittivity is from r²SCAN in VASP.", "check_against_measurements": {"summary": "Barriers for holes were compared with 18 photoemission values from three groups, mostly of simple oxides on GaN. A change of insulator within one group's values was 0.63 eV off, against 1.03 eV for predicting no change, but among the metal oxides alone it was hardly better than predicting no change. Barriers for electrons failed the same check (1.6 eV off, no better than no change), and oxynitrides, the interface's own dipole and the other properties are unchecked.", "properties": {"barrier for holes": {"bar": "missed, with an error in a change of 0.63 eV, where 0.5 was allowed and predicting no change gives 1.03", "least_change_taken_as_resolved": "0.65 eV"}}, "failed": {"barrier for electrons": "an error in a change of 1.63 eV, against a bar of 0.50 and 1.60 for predicting no change"}}, "known_limit": "Against 12 measured cases on GaN and SiC, ten of this method's conduction edges were within about 0.8 eV, as often high as low. MgO's was about 3 eV too low, and that of an oxide of Al and Ti 1.5 eV too high. So a change in the barrier for electrons between insulators was no better than predicting none.", "caveats": ["By our own rule, a cell is partly crystallised if its cations' strongest Bragg peak is over half a perfect crystal's. Glassy ones have 0.15 to 0.4 of it, and some lie between.", "The hybrid's gaps of these glasses can miss those of real films by about 2 eV either way. Silica's is 9.9 eV against a measured 8.9 (Afanas'ev and Stesmans, 2000), and MgO's barriers on GaN are 2.3 eV for holes and 0.1 for electrons, against a measured 1.2 and 2.8 (Supardan and colleagues, 2019)."], "quench_ps": 13.8, "partly_crystallised": false, "density_g_cm3": 3.781, "optical_permittivity_zz": 3.159, "gap_ev": {"r2scan": 3.124, "hse06": 3.927, "dielectric_dependent_pbe0": 5.205, "dielectric_dependent_pbe0_with_vibrations": 5.047}, "cations": {"Hf": {"anions_around": 5.833, "median_bond_angstrom": 2.101}, "Mg": {"anions_around": 4.429, "median_bond_angstrom": 2.027}}, "largest_force_left_ev_angstrom": 0.024, "structure_from_learned_potential": {"lattice_angstrom": [[11.515, 0.0, 0.0], [0.0, 11.515, 0.0], [0.0, 0.0, 11.515]], "sites_fractional": [["Mg", 0.1313, 0.5274, 0.7379], ["O", 0.1527, 0.3513, 0.4646], ["Mg", 0.8937, 0.3441, 0.2399], ["O", 0.6389, 0.6142, 0.0275], ["Mg", 0.0133, 0.596, 0.227], ["Mg", 0.7491, 0.7886, 0.5468], ["Mg", 0.8127, 0.2837, 0.9633], ["Mg", 0.6622, 0.2054, 0.1719], ["Mg", 0.71, 0.036, 0.9068], ["O", 0.07, 0.6558, 0.0778], ["O", 0.6793, 0.6363, 0.4925], ["O", 0.1704, 0.418, 0.0382], ["Mg", 0.1945, 0.9395, 0.7703], ["Hf", 0.4651, 0.6205, 0.5068], ["O", 0.8827, 0.7302, 0.6325], ["Mg", 0.3432, 0.4968, 0.3063], ["O", 0.6661, 0.8638, 0.9132], ["Mg", 0.0843, 0.0942, 0.282], ["N", 0.1429, 0.9032, 0.9736], ["Mg", 0.7731, 0.5907, 0.1318], ["O", 0.0435, 0.2523, 0.2239], ["O", 0.3315, 0.217, 0.043], ["O", 0.3988, 0.595, 0.1786], ["Mg", 0.1604, 0.3515, 0.2923], ["O", 0.931, 0.8054, 0.864], ["O", 0.5077, 0.5539, 0.6707], ["Hf", 0.0998, 0.7362, 0.9227], ["O", 0.8339, 0.9534, 0.5965], ["O", 0.4673, 0.4728, 0.9319], ["O", 0.3126, 0.93, 0.39], ["O", 0.8296, 0.1557, 0.8361], ["Mg", 0.9959, 0.6861, 0.5243], ["Mg", 0.8102, 0.8131, 0.9793], ["O", 0.7161, 0.1805, 0.6092], ["Mg", 0.3439, 0.9819, 0.2331], ["O", 0.2838, 0.4743, 0.7887], ["Hf", 0.2166, 0.0826, 0.9881], ["Mg", 0.4112, 0.2391, 0.1906], ["O", 0.0645, 0.0709, 0.4489], ["O", 0.7875, 0.8281, 0.3826], ["O", 0.0963, 0.8278, 0.4985], ["O", 0.4272, 0.2876, 0.6077], ["Mg", 0.2249, 0.7787, 0.3818], ["O", 0.0344, 0.1235, 0.0007], ["Mg", 0.5694, 0.9852, 0.1377], ["Mg", 0.5926, 0.4126, 0.3042], ["O", 0.5974, 0.1304, 0.0094], ["Mg", 0.9445, 0.4067, 0.5613], ["Mg", 0.5431, 0.1698, 0.6208], ["O", 0.6253, 0.8182, 0.1882], ["Mg", 0.061, 0.2838, 0.0591], ["O", 0.3276, 0.3214, 0.3085], ["Mg", 0.3343, 0.8446, 0.9622], ["O", 0.8686, 0.3821, 0.4026], ["Mg", 0.0936, 0.2101, 0.5404], ["Mg", 0.3825, 0.6098, 0.857], ["Mg", 0.1489, 0.5233, 0.4564], ["Mg", 0.9539, 0.8703, 0.6989], ["O", 0.689, 0.5514, 0.2716], ["O", 0.1405, 0.7717, 0.7486], ["O", 0.8352, 0.9761, 0.0241], ["N", 0.1889, 0.2284, 0.8542], ["O", 0.7088, 0.0419, 0.2306], ["Mg", 0.4357, 0.4082, 0.7224], ["Mg", 0.5509, 0.308, 0.9631], ["N", 0.9695, 0.2569, 0.6557], ["O", 0.9663, 0.3415, 0.9258], ["Mg", 0.8866, 0.6509, 0.7775], ["Mg", 0.2257, 0.7591, 0.6074], ["O", 0.5456, 0.0398, 0.5064], ["N", 0.9688, 0.9622, 0.2423], ["O", 0.0292, 0.0206, 0.7628], ["Mg", 0.5687, 0.7747, 0.0239], ["Mg", 0.3165, 0.2803, 0.4801], ["Mg", 0.4732, 0.1054, 0.8934], ["Mg", 0.0147, 0.4993, 0.0], ["Mg", 0.2338, 0.6239, 0.1262], ["Mg", 0.2131, 0.9964, 0.5098], ["O", 0.7727, 0.4177, 0.611], ["O", 0.9114, 0.4843, 0.1395], ["O", 0.2656, 0.6802, 0.9577], ["O", 0.8185, 0.2434, 0.1236], ["Mg", 0.6193, 0.7615, 0.7845], ["O", 0.2455, 0.1475, 0.5791], ["O", 0.461, 0.7654, 0.8565], ["Hf", 0.8053, 0.8868, 0.2222], ["Mg", 0.448, 0.9143, 0.7464], ["O", 0.6909, 0.3617, 0.8773], ["Mg", 0.1149, 0.8855, 0.1541], ["Mg", 0.9801, 0.9716, 0.928], ["O", 0.1723, 0.5238, 0.2777], ["O", 0.5464, 0.3494, 0.1402], ["Mg", 0.5157, 0.5166, 0.0927], ["Mg", 0.768, 0.297, 0.7312], ["O", 0.7204, 0.6245, 0.7851], ["N", 0.3305, 0.0094, 0.8647], ["O", 0.6482, 0.2592, 0.3479], ["O", 0.4314, 0.8806, 0.0986], ["O", 0.5664, 0.0512, 0.7585], ["O", 0.24, 0.7803, 0.2162], ["O", 0.9603, 0.6161, 0.3815], ["O", 0.491, 0.7573, 0.392], ["O", 0.8445, 0.7436, 0.1284], ["Mg", 0.8725, 0.1076, 0.6463], ["Hf", 0.0144, 0.2071, 0.8173], ["Hf", 0.2883, 0.3519, 0.9287], ["O", 0.4796, 0.4875, 0.4064], ["Mg", 0.8998, 0.0936, 0.1276], ["O", 0.0209, 0.5807, 0.8526], ["Mg", 0.6486, 0.7153, 0.3326], ["O", 0.206, 0.0453, 0.1662], ["O", 0.4762, 0.0907, 0.2379], ["N", 0.2882, 0.6401, 0.4925], ["O", 0.318, 0.9011, 0.63], ["O", 0.4347, 0.2662, 0.8372], ["Mg", 0.5975, 0.0957, 0.36], ["Mg", 0.6804, 0.5512, 0.6368], ["O", 0.5912, 0.8349, 0.6333], ["Mg", 0.6637, 0.9932, 0.6232], ["Mg", 0.3127, 0.1866, 0.7265], ["Mg", 0.9628, 0.9333, 0.428], ["Mg", 0.7461, 0.2955, 0.483], ["Mg", 0.8068, 0.5447, 0.3986], ["Mg", 0.4226, 0.7584, 0.2273], ["Mg", 0.449, 0.9003, 0.492], ["Mg", 0.6395, 0.5221, 0.8876], ["O", 0.0503, 0.5392, 0.5952]]}, "structure_after_r2scan": {"lattice_angstrom": [[11.467, 0.092, 0.028], [0.092, 11.477, 0.148], [0.028, 0.148, 11.55]], "sites_fractional": [["Mg", 0.1219, 0.5033, 0.7384], ["O", 0.1517, 0.3531, 0.4623], ["Mg", 0.8927, 0.3428, 0.2403], ["O", 0.6381, 0.6111, 0.0288], ["Mg", 0.0008, 0.6074, 0.2222], ["Mg", 0.7464, 0.7871, 0.5484], ["Mg", 0.8122, 0.285, 0.9624], ["Mg", 0.6637, 0.2048, 0.1718], ["Mg", 0.714, 0.0355, 0.9098], ["O", 0.0697, 0.655, 0.0728], ["O", 0.6751, 0.6378, 0.4941], ["O", 0.1706, 0.4137, 0.0387], ["Mg", 0.1952, 0.9441, 0.7695], ["Hf", 0.4612, 0.6192, 0.5042], ["O", 0.8815, 0.7316, 0.635], ["Mg", 0.3396, 0.4974, 0.3097], ["O", 0.6703, 0.8642, 0.9185], ["Mg", 0.0862, 0.0934, 0.2841], ["N", 0.1459, 0.9033, 0.9703], ["Mg", 0.7693, 0.5879, 0.1358], ["O", 0.0443, 0.2517, 0.2246], ["O", 0.3376, 0.2142, 0.0397], ["O", 0.3982, 0.5943, 0.1803], ["Mg", 0.1582, 0.354, 0.2893], ["O", 0.9298, 0.8051, 0.8665], ["O", 0.5022, 0.5559, 0.6716], ["Hf", 0.1033, 0.7353, 0.9185], ["O", 0.8432, 0.9572, 0.5906], ["O", 0.4645, 0.4715, 0.9335], ["O", 0.3075, 0.9343, 0.3879], ["O", 0.8305, 0.1559, 0.8391], ["Mg", 0.991, 0.6868, 0.5236], ["Mg", 0.8143, 0.81, 0.9883], ["O", 0.7195, 0.1785, 0.6105], ["Mg", 0.3458, 0.9847, 0.2316], ["O", 0.2825, 0.4736, 0.7857], ["Hf", 0.2189, 0.0835, 0.9854], ["Mg", 0.4108, 0.2397, 0.1892], ["O", 0.0615, 0.0753, 0.4513], ["O", 0.7863, 0.8285, 0.3864], ["O", 0.0922, 0.8288, 0.5001], ["O", 0.4252, 0.2861, 0.6053], ["Mg", 0.2193, 0.7837, 0.3814], ["O", 0.0348, 0.1227, 0.9999], ["Mg", 0.5731, 0.9845, 0.1377], ["Mg", 0.5906, 0.411, 0.3048], ["O", 0.6002, 0.1293, 0.009], ["Mg", 0.9427, 0.4084, 0.5582], ["Mg", 0.5447, 0.1695, 0.6202], ["O", 0.6325, 0.8182, 0.1848], ["Mg", 0.0592, 0.2824, 0.06], ["O", 0.3273, 0.3207, 0.3071], ["Mg", 0.3359, 0.8445, 0.961], ["O", 0.87, 0.3782, 0.4024], ["Mg", 0.0922, 0.2127, 0.5404], ["Mg", 0.384, 0.6105, 0.8491], ["Mg", 0.1398, 0.5266, 0.45], ["Mg", 0.9645, 0.8665, 0.6967], ["O", 0.6879, 0.5498, 0.2768], ["O", 0.1328, 0.7855, 0.7443], ["O", 0.8392, 0.9725, 0.029], ["N", 0.1901, 0.2318, 0.8542], ["O", 0.7115, 0.0408, 0.2316], ["Mg", 0.4326, 0.4059, 0.7168], ["Mg", 0.5502, 0.3058, 0.9619], ["N", 0.9696, 0.2624, 0.6583], ["O", 0.9655, 0.3446, 0.9253], ["Mg", 0.8865, 0.6524, 0.7805], ["Mg", 0.2226, 0.7568, 0.6081], ["O", 0.546, 0.0404, 0.5068], ["N", 0.9716, 0.9622, 0.2465], ["O", 0.0273, 0.0249, 0.761], ["Mg", 0.5691, 0.7744, 0.0257], ["Mg", 0.3148, 0.2789, 0.4791], ["Mg", 0.4768, 0.1044, 0.8913], ["Mg", 0.0159, 0.5005, 0.0016], ["Mg", 0.2313, 0.624, 0.1277], ["Mg", 0.2101, 0.9971, 0.5106], ["O", 0.7677, 0.4186, 0.6053], ["O", 0.9104, 0.484, 0.1395], ["O", 0.2694, 0.6796, 0.9546], ["O", 0.8199, 0.2434, 0.1229], ["Mg", 0.6265, 0.7661, 0.7901], ["O", 0.2441, 0.145, 0.5821], ["O", 0.4656, 0.7657, 0.8577], ["Hf", 0.8105, 0.8854, 0.2259], ["Mg", 0.451, 0.9151, 0.7434], ["O", 0.6892, 0.3616, 0.8743], ["Mg", 0.1161, 0.8889, 0.1513], ["Mg", 0.9806, 0.9715, 0.9263], ["O", 0.1696, 0.5259, 0.2741], ["O", 0.5475, 0.3478, 0.1401], ["Mg", 0.5112, 0.5145, 0.0911], ["Mg", 0.7678, 0.2966, 0.729], ["O", 0.7205, 0.6226, 0.7866], ["N", 0.3327, 0.0122, 0.8588], ["O", 0.651, 0.2568, 0.3481], ["O", 0.4312, 0.8811, 0.0994], ["O", 0.5696, 0.0507, 0.7575], ["O", 0.2369, 0.7792, 0.2167], ["O", 0.9597, 0.6108, 0.384], ["O", 0.4882, 0.7599, 0.3904], ["O", 0.8526, 0.7359, 0.1399], ["Mg", 0.8807, 0.1059, 0.6532], ["Hf", 0.0156, 0.2109, 0.8189], ["Hf", 0.2906, 0.3537, 0.9282], ["O", 0.4776, 0.4856, 0.4082], ["Mg", 0.9017, 0.0921, 0.1277], ["O", 0.0247, 0.5806, 0.8507], ["Mg", 0.6479, 0.717, 0.3335], ["O", 0.2061, 0.0464, 0.1632], ["O", 0.4788, 0.0899, 0.2378], ["N", 0.2845, 0.6405, 0.4882], ["O", 0.3216, 0.8956, 0.6272], ["O", 0.4373, 0.267, 0.8344], ["Mg", 0.5995, 0.0942, 0.3596], ["Mg", 0.6771, 0.5531, 0.6403], ["O", 0.5996, 0.8379, 0.6376], ["Mg", 0.6703, 0.9953, 0.6219], ["Mg", 0.3137, 0.1839, 0.7278], ["Mg", 0.9564, 0.9403, 0.4358], ["Mg", 0.7476, 0.2924, 0.4822], ["Mg", 0.8031, 0.5412, 0.4039], ["Mg", 0.4154, 0.7558, 0.2281], ["Mg", 0.4458, 0.9037, 0.49], ["Mg", 0.6373, 0.5215, 0.8894], ["O", 0.0478, 0.5379, 0.5956]]}, "run_times": ["r²SCAN and HSE06 on the channel's crystal in our DFT code (4 atoms): 11 s on 16 vCPUs (Intel Xeon).", "melt, quench and vibrations of the glass with PET-MAD, 6 runs (127 atoms): 2,554 to 3,021 s each on 4 vCPUs (AMD EPYC).", "r²SCAN relaxation of the glass in our DFT code, 6 runs (127 atoms): 106 to 870 s each on 16 vCPUs (AMD EPYC).", "levels of the glass in our DFT code, once with HSE06 and twice with dielectric-dependent PBE0, 6 runs (127 atoms): 362 to 662 s each on 16 vCPUs (AMD EPYC).", "melt and quench of the insulator on the channel with PET-MAD, 10 runs (314 atoms): 1,157 to 3,369 s each on 16 vCPUs (AMD EPYC, Intel Xeon).", "r²SCAN relaxation of the stack in our DFT code, 10 runs (404 atoms): 398 to 918 s each on 16 vCPUs (AMD EPYC, Intel Xeon)."]}